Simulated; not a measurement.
{"formula": "BaMg3(CO3)4", "space_group": "R32", "property": "large polarons", "method": {"name": "r²SCAN, by Fröhlich's model and Feynman's solution of it, from the band masses, the Born charges and the vibrations at Γ", "program": "dft", "known_error": "In our tests on six simple semiconductors and halides, the electrons' coupling lay within 20% of the value that follows from measurements in five (listed by Devreese, arXiv:cond-mat/0004497) and was half of it in CuCl (whose measured phonon we took from memory), and holes, edges of d or f bands and compounds of Pb, Bi or Po weren't tested."}, "notes": ["Masses are in electron masses, at the polar phonons' energy from each band edge, and α is the Fröhlich coupling. The model leaves out short-range forces, which can trap a carrier whatever its α.", "Here k is in the reciprocal vectors of the cell that is given.", "The remaining notes are on the crystal's structure and ground state.", "The gap in r²SCAN is typically 20 to 30% too narrow, by our tests."], "caution": "Some of these results are doubtful; see the notes after them.", "structure": {"cell": {"a": 9.638, "c": 8.128}, "sites": [["Ba", "3a", 0, 0, 0], ["Mg", "9d", 0.5488, 0, 0], ["C", "3b", 0, 0, 0.5], ["C", "9e", 0.4496, 0, 0.5], ["O", "9e", 0.5854, 0, 0.5], ["O", "9e", 0.8659, 0, 0.5], ["O", "18f", 0.0121, 0.2164, 0.2007]], "relaxed_in": "r²SCAN", "starting_structure": "a calculated one from the Alexandria database"}, "values": {"electron_frohlich_coupling": null, "electron_polaron_binding_meV": null, "electron_polaron_mass_m_e": null, "hole_frohlich_coupling": null, "hole_polaron_binding_meV": null, "hole_polaron_mass_m_e": null, "mean_longitudinal_polar_phonon_meV": null}, "ground_state": {"method": "r²SCAN", "program": "dft", "energy_above_hull_meV_per_atom": 36, "magnetic_order": "none"}, "notes_on_the_results": {"notes": ["A polar vibration is so soft that the coupling depends on small errors in the forces. The lowest polar one lies at 24 cm⁻¹, and its kinetic energy is 44% O and 44% Ba. Adding (2.5 meV)² to the square of each vibration's energy changes the coupling by more than our limit of 8%.", "ε∞ is 2.68 and ε₀ is too large to be sure of, and 1/ε∞ − 1/ε₀, as a mean over directions, is 0.284. The longitudinal polar modes that screen most lie between 5 and 197 meV. One mean stands for them only roughly. Of all this, only ε∞ counts as a value.", "Electrons, at a point near k = (0, 0, 0.73): the conductivity mass is 1.9, and α uses ⟨√m⟩² = 2.0. Summed over the polar modes, α is 9.48, and with a mean phonon of 36 meV the length √(ħ/2mω) is 7.3 Å. The polaron is bound by 445 meV, and its mass is 150. The polaron's binding and mass are unsure, since so strongly coupled a carrier may well trap itself and hop, which a large polaron's model doesn't describe. None of these numbers for the electrons counts as a value, since they rest on that soft vibration.", "Holes, at Γ: the conductivity mass is 4.1, and α uses ⟨√m⟩² = 4.6. Summed over the polar modes, α is 15.05, and with a mean phonon of 35 meV the length √(ħ/2mω) is 4.9 Å. The polaron is bound by 930 meV, and its mass is 4700. By direction and band, the masses run from about 3.0 to 15 or more, so one mass stands for them only roughly. The polaron's binding and mass are unsure, since so strongly coupled a carrier may well trap itself and hop, which a large polaron's model doesn't describe. Another valley at a point near k = (0, 1, 0.5), 0.05 eV further from the gap, is left out. None of these numbers for the holes counts as a value, since they rest on that soft vibration.", "The lowest vibration at Γ, at 24 cm⁻¹, is too near zero to tell whether the crystal would distort."]}, "run_times": {"this_property": ["r²SCAN DFPT Γ-point phonons, permittivity and Born charges with their ground state (20 atoms, 54 k-points, further k-points of its own for the field's response): 33 s on 16 vCPUs (AMD EPYC).", "r²SCAN single point with band energies, 2 runs (20 atoms, 54 k-points): 13 s (bands at 71 k-points) and 15 s (bands at 56 k-points) on 16 vCPUs (Intel Xeon).", "r²SCAN single point with band energies, 4 runs (20 atoms, 54 k-points): from 7 s (bands at 1 k-point) to 21 s (bands at 10 k-points) on 4 vCPUs, summing to 45 s.", "Together these used 19 vCPU-minutes."]}}